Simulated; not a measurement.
{"formula": "Li2PbGeS4", "space_group": "I-42m", "property": "relaxed structure and ground state", "method": {"name": "r²SCAN", "program": "VASP 6.6.1", "in_general": "The crystal is relaxed with density functional theory in VASP, a plane-wave PAW code, using r²SCAN, a meta-GGA functional, with spin. DFT starts from a learned potential's guess (PET-MAD or PET-OMat) where that lies near the starting structure, and from the starting structure too where the guess goes far. A few collinear magnetic orders are tried wherever a moment survives, and the relaxation keeps the starting symmetry unless such an order lowers it. All this is at 0 K, for perfectly ordered crystals, without zero-point energy, spin–orbit coupling, a Hubbard U or long-range dispersion forces. VASP gives the energies, forces and stresses, and our own optimiser moves the atoms and the cell, with the stress corrected for the finite cutoff.", "caveats": ["Spin–orbit coupling, which is left out, may narrow this gap. In our tests on 186 insulators with lead, pooled over methods from PBE and r²SCAN to hybrids and G₀W₀, it took 0.3 eV off the gap in the median, and up to 1.4."]}, "values": {"volume_Å3_per_atom": 20.96, "density_g_per_cm3": 4.18, "formation_energy_eV_per_atom": -0.954, "cohesive_energy_eV_per_atom": 3.65, "band_gap_eV": 2.63, "least_direct_gap_eV": 2.69, "magnetic_order": "none"}, "structure": {"cell": {"a": 6.522, "c": 7.882}, "sites": [["Li", "4d", 0, 0.5, 0.25], ["Pb", "2a", 0, 0, 0], ["Ge", "2b", 0, 0, 0.5], ["S", "8i", 0.1971, 0.1971, 0.3388]], "relaxed_in": "r²SCAN", "starting_structure": "a measured one from the Crystallography Open Database", "before_relaxation": {"space_group": "I-42m", "cell": {"a": 6.522, "c": 7.76}, "sites": [["Li", "4d", 0, 0.5, 0.25], ["Pb", "2a", 0, 0, 0], ["Ge", "2b", 0, 0, 0.5], ["S", "8i", 0.197, 0.197, 0.3376]]}}, "measured": ["Measured at an unlisted temperature: a = 6.522 Å and c = 7.760 Å (Aitken et al., Chemistry of Materials, 2001; COD 4002652). The relaxed volume is 1.6% larger. In the measured cell, the relaxed fractional coordinates put every atom within 0.01 Å of its measured place."], "notes_on_the_results": {"notes": ["Relaxed Li₂PbGeS₄: space group I-42m, 8 atoms in the primitive cell, 20.96 Å³ per atom, 4.18 g/cm³", "Neighbours: Li has 4 S at 2.46 Å [LiS₄, with angles of 95 and 147°]. Pb has 8 S (4 at 3.07 and 4 at 3.23 Å) [PbS₈ triangular dodecahedron]. Ge has 4 S at 2.22 Å [GeS₄ tetrahedron]. S has 1 Ge at 2.22 Å, 2 Li at 2.46 Å and 2 Pb at 3.07 and 3.23 Å. The shortest Li–Pb distance is 3.81 Å, Li–Ge 3.81 Å, Li–Li 3.94 Å and Pb–Ge 3.94 Å.", "Formation energy: −0.954 eV per atom, from bcc Li (space group Im-3m), fcc Pb (space group Fm-3m), Ge (space group Fd-3m) and orthorhombic S₈ (space group Fddd).", "Magnetism: no moments survive from a start with parallel spins.", "Band gap (r²SCAN): 2.63 eV, indirect, from the zone-boundary point k = (0.5, 0, 0.5) to a point near k = (0.29, 0.29, 0.57). The least direct gap is 2.69 eV, at a point near k = (0.69, 0, 0.16). Spin–orbit coupling, which is left out, may narrow this gap. In our tests on 186 insulators with lead, pooled over methods from PBE and r²SCAN to hybrids and G₀W₀, it took 0.3 eV off the gap in the median, and up to 1.4. Here k is in the reciprocal axes of the conventional cell."]}, "run_times": {"this_calculation": ["The learned potential PET-MAD, first guess at the structure, which DFT may not use (8 atoms): 10 s on 4 vCPUs (Intel Xeon).", "VASP, r²SCAN single point (8 atoms, 3×3×3 k-mesh, spin-polarised, light settings): 2.0 min on 4 vCPUs (AMD EPYC).", "The learned potential PET-OMat, finite-difference Hessian to precondition DFT's relaxation, 2 runs (8 atoms): 11 s each on 4 vCPUs (AMD EPYC).", "VASP, r²SCAN relaxation (8 atoms, 3×3×3 k-mesh, 3 steps): 3.7 min on 4 vCPUs (AMD EPYC).", "VASP, r²SCAN relaxation (8 atoms, 5×5×5 k-mesh, 3 steps): 2.5 min on 16 vCPUs (Intel Xeon).", "VASP, r²SCAN single point with band energies (8 atoms, 75 k-points, bands at 110 k-points): 6.0 min on 4 vCPUs (Intel Xeon).", "Together these used 89 vCPU-minutes."]}}